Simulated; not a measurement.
{"formula": "LiNbO3", "space_group": "R3c", "property": "point defect", "of": {"defect": "Ga on Li's site"}, "method": {"name": "r²SCAN supercell at one k-point, searched from several starting structures in PBEsol, corrected for its size, and set against HSE06's band edges, with the energies of the states that are stable or nearly so from a larger supercell of 190 atoms", "program": "VASP 6.6.1, with our DFT code for the band edges and the permittivity, and pydefect 0.10.1 for the correction", "known_error": "This sort of defect wasn't checked systematically, but donors' levels deeper than 0.1 eV were 0.4 eV from measured ones on average, and anion vacancies' 0.6 eV; formation energies were 0.5 eV off for Schottky and Frenkel pairs, nearly all in halides, and a like calculation of neutral oxygen vacancies was 0.8 eV off; those tests had no larger supercell."}, "notes": ["Charges from +2 to 0 were calculated, in a supercell of 80 atoms whose images lie 10.3 Å apart. There, at one mean-value k-point, away from Γ, VASP relaxed twelve defect structures with PBEsol, and then, with r²SCAN, the best at each charge that the defect held. A relaxation stops, often at its first step in the second functional, once it is predicted to gain under 4 meV more in the first or 8 meV in the second, and that gain is counted. One that runs out of steps may have up to 50 meV left. The size correction (after Kumagai and Oba) uses a static permittivity of 24 to 39 by axis.", "Only the nearest neighbours are listed, so longer bonds may be left out. In such a compound of Nb, HSE06's gap may be too wide as well as too narrow, and the levels' depths err with it. The edges' error also passes into the formation energies of charged states, and of those with a shallow or localised carrier.", "The remaining notes are on the crystal's structure and ground state.", "In a wide-gap oxide of Ti, V, Nb, Ta, Mo or W, the gap in r²SCAN is typically 0 to 15% below the measured edge of absorption, by our tests."], "caution": "Some of these results are doubtful; see the notes after them.", "values": {"host_band_gap_eV": 5.03, "stable_charges": [2, 1, 0], "further_charges_may_be_stable": true, "transition_levels": [{"charges": "+2/+1", "above_valence_band_eV": 4.43, "below_conduction_band_eV": 0.6, "kind": "electron localised at the defect"}, {"charges": "+1/0", "above_valence_band_eV": null, "below_conduction_band_eV": null}], "formation_energy_with_fermi_level_at_valence_band_top_eV": {"+2": -7.49, "+1": -3.06, "0": null}, "formation_energy_with_fermi_level_in_mid_gap_eV": -2.45, "growth_for_these_energies": {"favours_the_defect": "most", "chemical_potentials_from_elements_at_0_K_eV": {"Ga": -0.01, "Li": -2.02}, "in_equilibrium_with": ["solid LiNb₃O₈ from the Materials Project", "solid NbGa₃ from the Materials Project", "solid GaO from our own calculations"]}, "unpaired_electrons": {"+2": 0, "+1": 1}, "capture_of_a_carrier": {"charge_before": 1, "captures": "hole", "zero_phonon_line_eV": 4.43, "relaxation_energy_eV": 0.64, "mean_phonon_energy_meV": 84, "huang_rhys_factor": 7.6, "classical_barrier_to_nonradiative_capture_eV": 5.66, "emission_peak_if_radiative_eV": 3.79, "emission_width_at_300_K_eV": 0.57}}, "structure": {"cell": {"a": 5.137, "c": 13.885}, "sites": [["Li", "6a", 0, 0, 0], ["Nb", "6a", 0, 0, 0.2178], ["O", "18b", 0.0448, 0.3436, 0.2808]], "relaxed_in": "r²SCAN", "starting_structure": "a measured one from the Crystallography Open Database"}, "ground_state": {"method": "r²SCAN", "program": "our DFT code", "energy_above_hull_meV_per_atom": 0, "magnetic_order": "none"}, "notes_on_the_results": {"notes": ["Aligned by the mean electrostatic potential, HSE06's valence-band top lies 0.72 eV below r²SCAN's, and its conduction-band bottom 0.37 eV above r²SCAN's, whose gap is 3.94 eV with the supercell's settings. Unless it is said below, a deep level stays put while those edges move, so its depth changes by that edge's shift.", "With r²SCAN, VASP also relaxed the states that are stable or nearly so in a larger supercell, of 190 atoms whose images lie 13.7 Å apart, and corrected them likewise. That changed their energies by −0.03 eV at +2, +0.05 eV at +1 and −0.04 eV at +1 with the electron trapped. The results include those changes, while the structures, the relaxation that follows a capture and any other state's energy are the first cell's. Counting from the valence-band top, the first cell alone gave (+2/+1) at 4.44 eV; (+1/0) not settled.", "At the level (+2/+1) the electron is localised on a single Nb (one with 6 O neighbours). Its energy is taken from the orbital that it fills, in the distorted cell with that orbital empty, since r²SCAN would spread it out, and moves with the conduction-band bottom from r²SCAN to HSE06. The level (+1/0) isn't given: a further electron may well be held like the one before it, but this method can't show how deeply. It isn't known whether the defect can turn negative.", "At a charge of +2, it has 6 O at 1.95 to 2.06 Å, where Li had 6 O at 2.05 to 2.24 Å. At a charge of +1 the defect has the localised electron. 57% of its orbital is on one Nb, with 18% in all on two more Nb nearby. The first Nb's 6 bonds to O, of 1.89 to 2.14 Å, change by between −0.01 and +0.10 Å.", "At a charge of +1 the defect can capture a hole from the valence-band top, which frees 4.43 eV. The atoms then move, by 1.3 amu^½ Å in mass-weighted distance, and give 0.64 eV to phonons, so the emission peaks at 3.79 eV. Of that relaxation, 0.30 eV is the correction for the cell's size, mostly for the ions' polarisation beyond it. The motion and its forces are only those within the cell. By the forces that set off that motion, the phonons' mean energy is 84 meV, and so the Huang–Rhys factor is 7.6. That makes the band 0.54 eV wide at half its height in the cold, and 0.57 eV at 300 K. The two states' parabolas cross 5.7 eV up, which is the classical barrier to capture without light. Any error in HSE06's gap passes into these energies. Stiff modes rule the phonons' mean energy, so the Huang–Rhys factor is a lower bound. The hole is taken from its band's edge, though by this method it first traps itself in this crystal, by 0.73 eV, which would lower the zero-phonon line by as much. In our tests in GaN, this method's emission peaks were 0.15 to 0.9 eV too low.", "By this method an electron also traps itself in the perfect crystal, by 0.37 eV, so no more than the rest of its depth binds it to the defect.", "These numbers aren't settled, and are only for information. With the Fermi level at the valence-band top, the formation energy came out at 1.96 eV or less at a charge of 0. A bound isn't a run's energy, but that of the next charge with a weakly bound carrier added.", "O₂ is taken as no richer than at 1000 K and 1 bar, and all else is at 0 K. With the Fermi level less than 3.74 eV above the valence-band top its energy is below zero, so it would form until it had pushed the Fermi level back.", "The functionals r²SCAN, HSE06 and DD-RSH-CAM agree that this defect can turn positive (a donor level), and that it is stable at a charge of +2, +1 and 0. A level counts here however deep it is, and needn't dope the crystal. Further charges may be stable in each. The one level that can be compared is (+2/+1): r²SCAN, HSE06 and DD-RSH-CAM put it 88%, 83% and 78% of the way up their gaps, and differ by 10% of the gap. Levels that aren't settled in r²SCAN, HSE06 or DD-RSH-CAM are left out of this comparison, and the functionals may differ more on those. These results aren't independent: each hybrid starts from r²SCAN's structures and spins and tries no other charge, and r²SCAN takes HSE06's band edges.", "Across a series of dopants on Li's site in this crystal, r²SCAN, HSE06 and DD-RSH-CAM mostly agree on the trend of the levels that all three give as values. Among 10 dopants, 13 pairs of those levels have the same charges and lie at least 5% of the gap apart in some functional, and all three put 11 of these pairs in the same order. That leaves out any level that one of them doesn't settle, on which they may agree less. On whether a dopant can turn positive, negative, both or neither anywhere in the gap, they agree for 7 of the 7 whose stable charges all three give."]}, "run_times": {"this_property": ["Our DFT code, r²SCAN single point (10 atoms, 108 k-points): 6 s on 4 vCPUs (AMD EPYC).", "Our DFT code, HSE06 single point with band energies (10 atoms, 4×4×4 k-mesh, bands at 5 k-points): 23 s on 16 vCPUs (AMD EPYC).", "Our DFT code, r²SCAN single point with band energies (10 atoms, 6×6×6 k-mesh, bands at 4 k-points): 8 s on 4 vCPUs (AMD EPYC).", "Our DFT code, r²SCAN DFPT Γ-point phonons, permittivity and Born charges with their ground state (10 atoms, 108 k-points, further k-points of its own for the field's response): 26 s on 4 vCPUs (AMD EPYC 9R45).", "pydefect, finite-size charge corrections, 18 runs: 2 to 4 s each on 4 vCPUs, summing to 45 s.", "Its runs, timed or not, include those on the perfect crystal, and any on an element, but not those behind its hull of competing phases."]}}